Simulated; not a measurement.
{"formula": "MoPt6Ag", "space_group": "P4/mmm", "property": "relaxed structure and formation energy", "method": {"name": "r²SCAN", "program": "our DFT code", "known_error": "On alloys and other crystals with few anions or none in our tests, it missed measured formation enthalpies by 0.05 eV per atom and volumes by 1.5% on average. Its competing phases and elements may have used any of our builds. Put on one zero, their energies agreed within 0.13 meV per atom in nine of ten, but about one magnetic run in fifty ended in another state."}, "notes": ["A learned potential took the relaxation's first steps, and DFT finished it. No distortion of lower symmetry was looked for, except any that an order of spins or orbitals brings, so the crystal may be unstable against one.", "The values with spin–orbit coupling rest on a further run, with no atom moved and the spins started along c. All the others leave it out. In our tests on six compounds, our DFT code and VASP differed by 0.01 eV per atom on average in the coupling's effect on the formation energy.", "The hull is built from a list of measured and predicted phases of these elements, in the same method. Most of those were relaxed by a learned potential and then loosely by DFT, which in a few left the potential's cell as it was.", "In our tests the cohesive energies of 22 transition metals missed by 0.4 eV per atom on average, and a compound carries its elements' errors in proportion.", "The states at the Fermi level are averaged over about 0.1 eV.", "A label such as Pt1 counts that element's sites, in the structure's order.", "The formation energy is relative to bcc Mo, fcc Pt and fcc Ag.", "Our list of phases has no other structure of this formula, so none was compared."], "caution": "Some of these results are doubtful; see the notes after them.", "structure": {"cell": {"a": 3.967, "c": 7.83}, "sites": [["Mo", "1a", 0, 0, 0], ["Pt", "1c", 0.5, 0.5, 0], ["Pt", "1d", 0.5, 0.5, 0.5], ["Pt", "4i", 0, 0.5, 0.2403], ["Ag", "1b", 0, 0, 0.5]], "relaxed_in": "r²SCAN", "before_relaxation": {"source": "a calculated one from the Alexandria database", "space_group": "P4/mmm", "cell": {"a": 3.994, "c": 7.911}, "sites": [["Mo", "1a", 0, 0, 0], ["Pt", "1c", 0.5, 0.5, 0], ["Pt", "1d", 0.5, 0.5, 0.5], ["Pt", "4i", 0, 0.5, 0.2397], ["Ag", "1b", 0, 0, 0.5]]}}, "values": {"formation_energy_eV_per_atom": -0.189, "energy_above_hull_meV_per_atom": 17, "cohesive_energy_eV_per_atom": 5.51, "band_gap_eV": 0.0, "states_at_fermi_level_per_eV_per_atom": 0.78, "unenhanced_sommerfeld_coefficient_mJ_per_K2_per_mol_of_atoms": 1.84, "density_g_per_cm3": 18.52, "volume_Å3_per_atom": 15.4, "magnetic_order": "antiferromagnetic", "kind_of_order_is_decided_in_this_method": false, "net_moment_μB_per_formula_unit": 0.0, "formation_energy_with_spin_orbit_eV_per_atom": -0.172, "band_gap_with_spin_orbit_eV": 0.0, "states_at_fermi_level_with_spin_orbit_per_eV_per_atom": 0.75, "dimensions_of_bonding": 3, "is_polar": false, "nearest_neighbours_Å": {"Mo–Pt": 2.73, "Pt–Pt": 2.73, "Pt–Ag": 2.8}, "neighbours": {"Mo": "12 Pt (8 at 2.73 and 4 at 2.80 Å) [cuboctahedron]", "Pt1": "8 Pt at 2.73 Å and 4 Mo at 2.80 Å [cuboctahedron]", "Pt2": "4 Ag at 2.80 Å and 8 Pt at 2.84 Å [cuboctahedron]", "Pt3": "2 Mo at 2.73 Å, 8 Pt (2 at 2.73, 4 at 2.80 and 2 at 2.84 Å) and 2 Ag at 2.84 Å [cuboctahedron]", "Ag": "12 Pt (4 at 2.80 and 8 at 2.84 Å) [cuboctahedron]"}, "shortest_distances_of_other_pairs_Å": {"Mo–Ag": 3.92, "Mo–Mo": 3.97, "Ag–Ag": 3.97}, "lowest_mixture_of_other_formulas": [{"formula": "MoPt4", "space_group": "I4/m", "share_of_atoms": 0.469, "formation_energy_eV_per_atom": -0.279, "structure_is_by_analogy": true}, {"formula": "MoPt8", "space_group": "I4/mmm", "share_of_atoms": 0.281, "formation_energy_eV_per_atom": -0.194, "structure_is_from": "Alexandria"}, {"formula": "PtAg", "space_group": "R-3m", "share_of_atoms": 0.25, "formation_energy_eV_per_atom": -0.082, "structure_is_from": "the Materials Project"}], "energy_above_that_mixture_meV_per_atom": 17}, "notes_on_the_results": {"notes": ["The magnetic order is undecided, since the lowest states are too close to rank with confidence. DFT often gives a metal weak moments that the real one lacks, so this one's may not be real.", "Spin–orbit coupling takes its largest spin moment from 0.28 to 0.19 μB."]}, "run_times": {"relaxation_and_ground_state": ["The learned potential PET-MAD, first guess at the structure, which DFT may not use (8 atoms): 16 s on 4 vCPUs (AMD EPYC).", "Our DFT code, r²SCAN single point, 15 runs: from 8 s (8 atoms, 294 k-points, light settings) to 40 s (16 atoms, 150 k-points, spin-polarised, light settings) on 4 vCPUs (AMD EPYC), summing to 6.2 min.", "Our DFT code, r²SCAN single point, 4 runs (spin-polarised): from 16 s (16 atoms, 192 k-points, light settings) to 38 s (32 atoms, 128 k-points, light settings) on 16 vCPUs (AMD EPYC), summing to 96 s.", "Our DFT code, r²SCAN relaxation (8 atoms, 294 k-points, spin-polarised, 4 steps): 12 s on 16 vCPUs (AMD EPYC).", "Our DFT code, r²SCAN single point with band energies (16 atoms, 392 k-points, bands at 111 k-points, spin-polarised): 52 s on 16 vCPUs (AMD EPYC).", "Our DFT code, r²SCAN single point with density of states (16 atoms, 98 k-points, 784-point k-mesh for the density of states, spin-polarised): 15 s on 16 vCPUs (AMD EPYC).", "Our DFT code, r²SCAN+SOC single point with density of states (16 atoms, 98 k-points, 784-point k-mesh for the density of states): 95 s on 16 vCPUs (AMD EPYC).", "Together these used 98 vCPU-minutes."]}}